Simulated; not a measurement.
{"formula": "MoRh7", "space_group": "Fm-3m", "property": "electric field gradients and quadrupole couplings", "method": {"name": "r²SCAN", "program": "dft", "known_error": "In our tests on 74 crystals, 83 quadrupole couplings of various elements lay typically 10% from the measured ones, and within 25% four times in five, though small ones can be far off."}, "notes": ["The gradients are for atoms at rest. Vzz is the tensor's principal value of largest size. A site's number counts its element's sites in the structure's order."], "values": {"sites": {"Mo": {"Vzz_1e21_V_per_m2": 0.0}, "Rh1": {"Vzz_1e21_V_per_m2": 0.0}, "Rh2": {"Vzz_1e21_V_per_m2": 1.58, "asymmetry": 0.25, "Vzz_axis": "along ⟨110⟩ (towards a neighbouring Mo)"}}}, "structure": {"cell": {"a": 7.631}, "sites": [["Mo", "4a", 0, 0, 0], ["Rh", "4b", 0.5, 0.5, 0.5], ["Rh", "24d", 0, 0.25, 0.25]], "relaxed_in": "r²SCAN", "starting_structure": "a calculated one from the Alexandria database"}, "ground_state": {"method": "r²SCAN", "program": "dft", "energy_above_hull_meV_per_atom": 56, "magnetic_order": "none"}, "notes_on_the_results": {"notes": ["By Löwdin's projections, Rh2's d orbitals hold 8.17 electrons, and dxy + dx²−y² − (dxz + dyz)/2 − dz² is +0.02, with z along the axis of Vzz. These counts move charge from anions to cations, so they compare only between sites with like neighbours, and to about 0.03 electron. A positive imbalance makes Vzz more positive, but uneven p orbitals, which aren't counted, often outweigh it."]}, "run_times": {"this_property": ["r²SCAN single point with electric field gradients, 2 runs (8 atoms): 14 s (12×12×12 k-mesh) and 20 s (15×15×15 k-mesh) on 4 vCPUs (AMD EPYC).", "r²SCAN single point (8 atoms, 9×9×9 k-mesh): 8 s on 4 vCPUs (AMD EPYC).", "Together these used 2.8 vCPU-minutes."]}}